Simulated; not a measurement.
{"formula": "Cs3Hg2NiF9", "space_group": "P-3m1", "property": "refractive index and optical absorption", "method": {"name": "r²SCAN+U by independent particles, moved to HSE06's gap, without excitons, local fields, phonons or spin–orbit coupling", "program": "dft", "known_error": "We have no test on magnets, and in our tests on 54 other crystals with direct gaps over 1.2 eV, it missed the refractive index measured below the gap by 3% on average."}, "notes": ["In a magnet one shift for all transitions is crude, and those within an ion's own shell, which colour many such crystals, are missing. If p, d or f levels of Hg form a band edge, spin–orbit coupling mixes them, which can brighten a weak or forbidden transition, though not one that parity forbids, and can shrink the spread between polarisations.", "Spin–orbit coupling, which is left out, narrows the band gap by an estimated 0.06 eV, and may move the onsets by as much.", "The onsets share the error of HSE06's gap. In our tests on 44 magnetic insulators of 3d metals, HSE06 missed the measured gap, mostly an edge of absorption, by 0.7 eV on average, and was usually too wide.", "The remaining notes are on the crystal's structure and ground state.", "In our tests on five chlorides and bromides, the gap in r²SCAN with a U was up to 1.5 eV too narrow. We have tested no fluoride, whose gap may be several eV too narrow.", "r²SCAN+U can choose the wrong magnetic order, or give one to a crystal that really has none."], "caution": "Some of these results are doubtful; see the notes after them.", "structure": {"cell": {"a": 6.265, "c": 7.7}, "sites": [["Cs", "1a", 0, 0, 0], ["Cs", "2d", "1/3", "2/3", 0.3317], ["Hg", "2d", "1/3", "2/3", 0.8154], ["Ni", "1b", 0, 0, 0.5], ["F", "3e", 0.5, 0, 0], ["F", "6i", 0.1539, 0.8461, 0.6512]], "relaxed_in": "r²SCAN+U (U = 2.4 eV on Ni)", "starting_structure": "a calculated one from the Alexandria database"}, "values": {"refractive_index_at_long_wavelengths": 1.67, "electronic_permittivity": 2.79, "refractive_index_at_589_nm": 1.7, "birefringence_at_long_wavelengths": 0.002, "birefringence_at_589_nm": 0.002, "abbe_number": 36, "onset_of_direct_absorption_at_1_per_μm_eV": 4.29, "onset_above_band_gap_eV": 1.24, "onset_of_direct_absorption_at_10_per_μm_eV": 5.09, "direct_absorption_at_589_nm_per_μm": 0, "efficiency_of_an_ideal_solar_cell_0.5_μm_thick_by_direct_absorption_percent": 0.2}, "ground_state": {"method": "r²SCAN+U", "program": "dft", "energy_above_hull_meV_per_atom": 5, "magnetic_order": "antiferromagnetic"}, "notes_on_the_results": {"notes": ["Every transition is moved up by 1.17 eV, which makes the least direct gap 3.42 eV, as in HSE06. The band gap in HSE06 is 3.06 eV, and without phonons nothing is absorbed between the two.", "The transition across r²SCAN+U's least direct gap is forbidden or nearly so: its Kane energy 2|p|²/m is under 0.01 eV. The first transition at that point whose mean Kane energy is 1 eV or more lies 1.72 eV higher.", "Direct absorption that is under 1 per μm, but can still matter in a thick piece, begins at the least direct gap of 3.42 eV.", "Some polarisation reaches 1 per μm at 4.11 eV, and at 4.50 eV all of them do, a spread of 0.38 eV. By axis, it is first reached at 4.21 eV across c and 4.50 eV along c.", "Up to 10 eV, the mean ε₂, smoothed by 0.1 eV, has peaks of 1.7 at 5.6 eV and 1.5 at 6.7 eV.", "Sunlight (AM1.5G) offers 1.6 mA/cm² above the band gap of 3.06 eV, of which a film 500 nm thick on a mirror, with no reflection at its front, absorbs 0.1 by direct transitions. With only the radiative loss of a perfect absorber with that gap, a film's efficiency would be 0.2%. With so indirect a gap a real film also absorbs with a phonon's help, as silicon does, and could be far more efficient.", "The order of its spins splits polarisations that the given structure makes alike, so the spread of the onsets is unsure, and the birefringence may owe something to that order."]}, "run_times": {"this_property": ["HSE06 single point with band energies (30 atoms, 24 k-points, bands at 4 k-points, spin-polarised): 2.2 min on 32 vCPUs (Intel Xeon).", "r²SCAN+U single point with independent-particle optics (30 atoms, 72 k-points, 263 bands, k·p interpolation between the k-points, spin-polarised): 4.4 min on 16 vCPUs (Intel Xeon).", "r²SCAN+U single point with independent-particle optics (30 atoms, 72 k-points, 1 k-point for the optics, 56 empty bands, spin-polarised): 2.0 min on 16 vCPUs (Intel Xeon).", "Together these used 2.9 vCPU-hours."]}}